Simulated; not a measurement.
{"formula": "ZrNBr", "space_group": "R-3m", "property": "band gap under pressure", "method": {"name": "r²SCAN+rVV10, from cells of slightly less and more volume with the shape and atoms relaxed, at 0 K", "program": "dft", "known_error": "In our tests of r²SCAN on nine mostly stiff crystals without moments, the gap's dE/d ln V was on average 1.0 eV from the measured one and its dE/dP 7 meV per GPa, though a soft crystal's error per GPa can be many times that."}, "notes": ["Its molecules, chains or layers are only weakly bound to one another, so the modulus, and any slope per GPa, is rough.", "The remaining notes are on the crystal's structure and ground state.", "The gap in r²SCAN+rVV10 is typically 20 to 30% too narrow, by our tests."], "caution": "Some of these results are doubtful; see the notes after them.", "structure": {"cell": {"a": 3.641, "c": 29.342}, "sites": [["Zr", "6c", 0, 0, 0.1224], ["N", "6c", 0, 0, 0.1961], ["Br", "6c", 0, 0, 0.3884]], "relaxed_in": "r²SCAN+rVV10", "starting_structure": "a calculated one from the Materials Project"}, "values": {"gap_slope_with_pressure_meV_per_GPa": -38.7, "gap_slope_with_log_volume_eV": 1.58, "least_direct_gap_slope_with_log_volume_eV": -0.46, "hydrostatic_bulk_modulus_GPa": 40.8}, "ground_state": {"method": "r²SCAN+rVV10", "program": "dft", "energy_above_hull_meV_per_atom": 0, "band_gap_eV": 1.73, "magnetic_order": "none"}, "notes_on_the_results": {"notes": ["With 2% less and more volume (steps of 0.02 in ln V), and the shape and atoms relaxed, the pressure changes by +0.96 and −0.67 GPa, which is a bulk modulus of 40.8 GPa. Each 1% of volume changes a by 0.11% and c by 0.78%.", "The r²SCAN+rVV10 gap changes by −32 meV when squeezed and by +31 meV when stretched, so dE/d ln V is 1.58 eV and dE/dP is −38.7 meV per GPa.", "The least direct gap changes by +8 meV when squeezed and by −10 meV when stretched, so its dE/d ln V is −0.46 eV and its dE/dP is 11.3 meV per GPa.", "A slope of under 1 eV in the volume is within the method's error, so even its sign is unsure."]}, "run_times": {"this_property": ["r²SCAN+rVV10 relaxation in a fixed cell, 5 runs (6 atoms, 432 k-points): from 8 s (1 step) to 9 s (5 steps) on 16 vCPUs (AMD EPYC), summing to 42 s.", "r²SCAN+rVV10 single point with band energies, 3 runs (6 atoms, 100 k-points, bands at 41 k-points): 6 to 7 s each on 4 vCPUs (AMD EPYC), summing to 19 s.", "Together these used 12 vCPU-minutes."]}}